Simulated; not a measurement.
{"formula": "Ca2Ir2GaAl3", "space_group": "Cm", "property": "Bader charges", "method": {"name": "r²SCAN, with Bader's analysis of the density", "program": "our DFT code", "known_error": "In our tests on over 100 crystals, our DFT code's and VASP's mean charges of an element differed by 0.01 e in the median, and by about 0.3 e at most, in perchlorates, where our DFT code's match a calculation with all the electrons."}, "notes": ["Sites are numbered by element in the order of the structure's list, and are given only where an element's atoms differ by 0.05 e or more.", "A Bader charge is not an oxidation state: in a salt it's usually smaller, and in an alloy it also counts how the atoms share the space.", "Our own script averages the atoms' charges, and gives any maximum of the density on a bond between two like atoms of a non-metal or metalloid to those atoms.", "Electrons between the atoms, as in an electride, count as an atom's unless the density has a maximum there.", "The values leave out spin–orbit coupling."], "structure": {"cell": {"a": 10.643, "b": 4.166, "c": 7.192, "beta": 90.21}, "sites": [["Ca", "2a", 0, 0, 0], ["Ca", "2a", 0.1137, 0, 0.5057], ["Ir", "2a", 0.2718, 0, 1.0014], ["Ir", "2a", 0.8394, 0, 0.5004], ["Ga", "2a", 0.3927, 0, 0.6959], ["Al", "2a", 0.3808, 0, 0.3131], ["Al", "2a", 0.729, 0, 0.1923], ["Al", "2a", 0.7298, 0, 0.8107]], "relaxed_in": "r²SCAN", "starting_structure": "a calculated one from the Open Quantum Materials Database"}, "values": {"mean_charges_e": {"Ca": 1.39, "Ir": -3.54, "Ga": -0.05, "Al": 1.45}, "charges_of_unlike_sites_e": {"Ir1": -3.75, "Ir2": -3.33}, "mean_basin_volumes_Å3": {"Ca": 14.3, "Ir": 36.9, "Ga": 20.2, "Al": 12.3}}, "ground_state": {"method": "r²SCAN", "program": "our DFT code", "energy_above_hull_meV_per_atom": 48, "magnetic_order": "none"}, "run_times": {"this_property": ["Our DFT code, r²SCAN single point with Bader charges (8 atoms, 540 k-points): 14 s on 16 vCPUs (AMD EPYC)."]}}